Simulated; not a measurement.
{"formula": "TiTe", "space_group": "Pnma", "property": "electric field gradients and quadrupole couplings", "method": {"name": "r²SCAN", "program": "dft", "known_error": "In our tests on 74 crystals, none a known magnet or with a U, 83 quadrupole couplings lay typically 10% from the measured ones, but small ones can be far off, and in four salts with nearly degenerate d orbitals Fe's Mössbauer splittings were mostly 1.6 to 3 times too large."}, "notes": ["The gradients are for atoms at rest. Vzz is the tensor's principal value of largest size. A coupling is the size of eQVzz/h, for the isotope's tabulated quadrupole moment Q (Stone, IAEA, INDC(NDS)-0833, 2021).", "Spin–orbit coupling is left out, which can move the gradients at and beside Te. In our tests it moved some heavy elements' by next to nothing, and Bi's in Bi₂Se₃ by over half.", "The gradients are those of the magnetic state, whose order, uneven filling of the orbitals or slight distortion can give a site a gradient or an asymmetry that the structure's symmetry forbids. Where it makes a site's atoms differ, the largest is given. An NQR line leaves out the hyperfine field of that order, which would split it.", "The remaining notes are on the crystal's structure and ground state.", "r²SCAN can give a metal moments that are too large, or that the real one lacks, and can choose the wrong order."], "caution": "Some of these results are doubtful; see the notes after them.", "values": {"sites": {"Ti": {"Vzz_1e21_V_per_m2": -1.84, "asymmetry": 0.22, "Vzz_axis": "towards a neighbouring Te", "isotope": "49Ti", "quadrupole_coupling_size_MHz": 11.0, "highest_NQR_line_MHz": 2.34}, "Te": {"Vzz_1e21_V_per_m2": 3.19, "asymmetry": 0.46}}}, "structure": {"cell": {"a": 6.81, "b": 3.855, "c": 6.85}, "sites": [["Ti", "4c", 0.0069, 0.25, 0.2], ["Te", "4c", 0.2167, 0.25, 0.581]], "relaxed_in": "r²SCAN", "starting_structure": "a calculated one from the Open Quantum Materials Database"}, "ground_state": {"method": "r²SCAN", "program": "dft", "energy_above_hull_meV_per_atom": 42, "magnetic_order": "antiferromagnetic"}, "notes_on_the_results": {"notes": ["At Te, a coarser mesh of k-points may change the gradient by up to a quarter, or by 0.04 × 10²¹ V/m² where it is small."]}, "run_times": {"this_property": ["r²SCAN single point with electric field gradients, 2 runs (8 atoms, spin-polarised): 95 s (1,078 k-points) and 3.6 min (2,200 k-points) on 16 vCPUs (AMD EPYC)."]}}